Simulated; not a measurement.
{"formula": "BaWO4", "space_group": "I4_1/a", "property": "the elastic constants, and the bulk, shear and Young's moduli", "method": {"name": "small strains, starting from the crystal as relaxed in optB88-vdW", "program": "VASP 6.6.1", "run_in": "optB88-vdW", "as_run": ["VASP strained the relaxed crystal, in optB88-vdW."], "in_general": "The cell is strained slightly along each independent direction, its atoms are relaxed, and the elastic constants are read from the stresses, in the ground state's own method and magnetic order. The moduli are Hill's means for a dense polycrystal at 0 K. They say how a perfect crystal gives at first, and nothing of when it yields or breaks. Our DFT code, VASP or ABINIT gives the forces and stresses, and our own scripts fit the constants to them. Outside our DFT code they also relax the atoms, and they correct VASP's stress for its cutoff."}, "notes": ["VASP strained the relaxed crystal, in optB88-vdW."], "values": {"bulk_modulus_in_GPa": 63, "shear_modulus_in_GPa": 26, "Young's_modulus_in_GPa": 69}, "structure": {"origin_choice": 2, "cell": {"a": 5.644, "c": 12.718}, "sites": [["Ba", "4a", 0, 0.25, 0.125], ["W", "4b", 0, 0.25, 0.625], ["O", "16f", 0.1264, 0.0176, 0.704]], "relaxed_in": "optB88-vdW", "starting_structure": "a calculated one from the Materials Project"}, "notes_on_the_results": {"notes": ["Elastic constants in GPa (atoms relaxed under strains of about 1%, x along a and y in the plane of a and b): C₁₁ = 98.7, C₁₂ = 57.7, C₁₃ = 44.3, C₃₃ = 85.6, C₄₄ = 28.7, C₆₆ = 36.8, C₁₆ = −11.4.", "A polycrystal, by Hill's mean: bulk modulus 63.5 GPa, shear modulus 26.3 GPa, Young's modulus 69.4 GPa, Poisson's ratio 0.32."]}, "run_times": {"this_calculation": ["The learned potential PET-OMat, finite-difference Hessian to precondition DFT's relaxation, 5 runs (12 atoms): 9 to 11 s each on 4 vCPUs (AMD EPYC), summing to 51 s.", "VASP, optB88-vdW relaxation in a fixed cell for the elastic constants, 5 runs (12 atoms, 5×5×5 k-mesh): from 2.0 min (2 steps) to 23 min (6 steps) on 16 vCPUs, summing to 55 min.", "Together these used 15 vCPU-hours."]}}